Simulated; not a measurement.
{"series": "Responses to fields and strains: Al0.83Sc0.17N with n La on cation sites, in a cell of 48 formula units, stress-free", "what_changes": "the number n", "about": "These values are gathered from the members' own records, and the series may have further members that aren't given here. A pair of members is compared in the methods that have both. The methods disagree on it if two put it in opposite orders, each by more than any stated margin, and it's otherwise too close to tell if one is within that margin. Signs are counted likewise. A percentage is null where the mean size is within the margin. Agreement between methods doesn't show that they're right.", "quantities": [{"quantity": "the wurtzite phase's static permittivity along c", "methods_and_checks": ["DFT, for one domain at 0 K, from structures that the learned potential PET-MAD proposed. Each functional has its own relaxations. Against measurements, the static permittivity of stress-free cells in r²SCAN+rVV10 had errors of −35 to +15% (9 values) in AlN and its alloys."], "members": [{"member": "n = 0 (Al40Sc8N48)", "r²SCAN+rVV10": 10.92, "r²SCAN": 10.94, "PBEsol": 11.66, "LDA": 11.41, "HSE06": 10.86}, {"member": "n = 1 (Al39Sc8LaN48)", "r²SCAN+rVV10": 11.33, "r²SCAN": 11.35, "PBEsol": 12.1, "LDA": 11.87, "HSE06": 11.2}, {"member": "n = 2 (Al38Sc8La2N48)", "r²SCAN+rVV10": 11.73, "r²SCAN": 11.78, "PBEsol": 12.56, "LDA": 12.29, "HSE06": 11.61}, {"member": "n = 4 (Al36Sc8La4N48)", "r²SCAN+rVV10": 13.42, "r²SCAN": 13.44, "PBEsol": 14.35, "LDA": 14.13, "HSE06": 13.17}, {"member": "n = 6 (Al34Sc8La6N48)", "r²SCAN+rVV10": 14.8, "r²SCAN": 14.88, "PBEsol": 15.69, "LDA": 15.4, "HSE06": 14.46}, {"member": "n = 8 (Al32Sc8La8N48)", "r²SCAN+rVV10": 14.96, "r²SCAN": 14.98, "PBEsol": 16.34, "LDA": 16.37, "HSE06": 14.5}], "agreement": {"margin": 0.05, "all methods": {"on_each_member's_sign": {"agree": 6, "disagree": 0}, "on_each_pair's_order": {"agree": 14, "disagree": 0, "too_close_to_tell": 1}}, "r²SCAN against r²SCAN+rVV10": {"on_each_member's_sign": {"agree": 6, "disagree": 0}, "on_each_pair's_order": {"agree": 15, "disagree": 0}, "mean_difference": 0.035, "mean_absolute_difference_as_percent_of_the_mean_size": 0.3, "mean_absolute_difference_in_changes_between_members_as_percent_of_their_mean_size": 1.2}, "PBEsol against r²SCAN+rVV10": {"on_each_member's_sign": {"agree": 6, "disagree": 0}, "on_each_pair's_order": {"agree": 15, "disagree": 0}, "mean_difference": 0.923, "mean_absolute_difference_as_percent_of_the_mean_size": 7.2, "mean_absolute_difference_in_changes_between_members_as_percent_of_their_mean_size": 11.6}, "LDA against r²SCAN+rVV10": {"on_each_member's_sign": {"agree": 6, "disagree": 0}, "on_each_pair's_order": {"agree": 15, "disagree": 0}, "mean_difference": 0.718, "mean_absolute_difference_as_percent_of_the_mean_size": 5.6, "mean_absolute_difference_in_changes_between_members_as_percent_of_their_mean_size": 15.9}, "HSE06 against r²SCAN+rVV10": {"on_each_member's_sign": {"agree": 6, "disagree": 0}, "on_each_pair's_order": {"agree": 14, "disagree": 0, "too_close_to_tell": 1}, "mean_difference": -0.227, "mean_absolute_difference_as_percent_of_the_mean_size": 1.8, "mean_absolute_difference_in_changes_between_members_as_percent_of_their_mean_size": 8.6}}}, {"quantity": "the wurtzite phase's e33, in C/m²", "methods_and_checks": ["DFT, for one domain at 0 K, from structures that the learned potential PET-MAD proposed. Each functional has its own relaxations. Against measurements, the constants e of stress-free cells in r²SCAN+rVV10 had errors of −13 to +24% (14 values) in AlN and its alloys."], "members": [{"member": "n = 0 (Al40Sc8N48)", "r²SCAN+rVV10": 1.99, "r²SCAN": 1.92, "PBEsol": 2.08, "LDA": 2.18, "HSE06": 2.01}, {"member": "n = 1 (Al39Sc8LaN48)", "r²SCAN+rVV10": 1.96, "r²SCAN": 1.89, "PBEsol": 2.05, "LDA": 2.16, "HSE06": 1.96}, {"member": "n = 2 (Al38Sc8La2N48)", "r²SCAN+rVV10": 1.81, "r²SCAN": 1.74, "PBEsol": 1.92, "LDA": 2.01, "HSE06": 1.82}, {"member": "n = 4 (Al36Sc8La4N48)", "r²SCAN+rVV10": 2.05, "r²SCAN": 1.99, "PBEsol": 2.2, "LDA": 2.3, "HSE06": 2.07}, {"member": "n = 6 (Al34Sc8La6N48)", "r²SCAN+rVV10": 2.08, "r²SCAN": 2.03, "PBEsol": 2.19, "LDA": 2.28, "HSE06": 2.08}, {"member": "n = 8 (Al32Sc8La8N48)", "r²SCAN+rVV10": 1.91, "r²SCAN": 1.82, "PBEsol": 2.16, "LDA": 2.35, "HSE06": 1.88}], "agreement": {"margin": 0.015, "all methods": {"on_each_member's_sign": {"agree": 6, "disagree": 0}, "on_each_pair's_order": {"agree": 10, "disagree": 5}}, "r²SCAN against r²SCAN+rVV10": {"on_each_member's_sign": {"agree": 6, "disagree": 0}, "on_each_pair's_order": {"agree": 15, "disagree": 0}, "mean_difference": -0.0683, "mean_absolute_difference_as_percent_of_the_mean_size": 3.5, "mean_absolute_difference_in_changes_between_members_as_percent_of_their_mean_size": 12.8}, "PBEsol against r²SCAN+rVV10": {"on_each_member's_sign": {"agree": 6, "disagree": 0}, "on_each_pair's_order": {"agree": 12, "disagree": 2, "too_close_to_tell": 1}, "mean_difference": 0.133, "mean_absolute_difference_as_percent_of_the_mean_size": 6.8, "mean_absolute_difference_in_changes_between_members_as_percent_of_their_mean_size": 54.4}, "LDA against r²SCAN+rVV10": {"on_each_member's_sign": {"agree": 6, "disagree": 0}, "on_each_pair's_order": {"agree": 10, "disagree": 5}, "mean_difference": 0.247, "mean_absolute_difference_as_percent_of_the_mean_size": 12.5, "mean_absolute_difference_in_changes_between_members_as_percent_of_their_mean_size": 77.8}, "HSE06 against r²SCAN+rVV10": {"on_each_member's_sign": {"agree": 6, "disagree": 0}, "on_each_pair's_order": {"agree": 14, "disagree": 0, "too_close_to_tell": 1}, "mean_difference": 0.00333, "mean_absolute_difference_as_percent_of_the_mean_size": 0.7, "mean_absolute_difference_in_changes_between_members_as_percent_of_their_mean_size": 17.8}}}, {"quantity": "the wurtzite phase's d33 with its plane clamped, in pm/V", "methods_and_checks": ["DFT, for one domain at 0 K, from structures that the learned potential PET-MAD proposed. Each functional has its own relaxations. Against measurements, the constants d of stress-free cells in r²SCAN+rVV10 had errors of −22 to +28% (9 values) in AlN and its alloys."], "members": [{"member": "n = 0 (Al40Sc8N48)", "r²SCAN+rVV10": 6.98, "r²SCAN": 6.71, "PBEsol": 7.99, "LDA": 8.1, "HSE06": 7.11}, {"member": "n = 1 (Al39Sc8LaN48)", "r²SCAN+rVV10": 6.99, "r²SCAN": 6.7, "PBEsol": 8.03, "LDA": 8.2, "HSE06": 7.05}, {"member": "n = 2 (Al38Sc8La2N48)", "r²SCAN+rVV10": 6.41, "r²SCAN": 6.15, "PBEsol": 7.48, "LDA": 7.59, "HSE06": 6.54}, {"member": "n = 4 (Al36Sc8La4N48)", "r²SCAN+rVV10": 7.99, "r²SCAN": 7.75, "PBEsol": 9.48, "LDA": 9.49, "HSE06": 8.17}, {"member": "n = 6 (Al34Sc8La6N48)", "r²SCAN+rVV10": 8.8, "r²SCAN": 8.57, "PBEsol": 10.12, "LDA": 10.19, "HSE06": 8.84}, {"member": "n = 8 (Al32Sc8La8N48)", "r²SCAN+rVV10": 8.2, "r²SCAN": 7.76, "PBEsol": 10.37, "LDA": 11.13, "HSE06": 8.03}], "agreement": {"margin": 0.05, "all methods": {"on_each_member's_sign": {"agree": 6, "disagree": 0}, "on_each_pair's_order": {"agree": 12, "disagree": 3}}, "r²SCAN against r²SCAN+rVV10": {"on_each_member's_sign": {"agree": 6, "disagree": 0}, "on_each_pair's_order": {"agree": 13, "disagree": 0, "too_close_to_tell": 2}, "mean_difference": -0.288, "mean_absolute_difference_as_percent_of_the_mean_size": 3.8, "mean_absolute_difference_in_changes_between_members_as_percent_of_their_mean_size": 7.3}, "PBEsol against r²SCAN+rVV10": {"on_each_member's_sign": {"agree": 6, "disagree": 0}, "on_each_pair's_order": {"agree": 13, "disagree": 1, "too_close_to_tell": 1}, "mean_difference": 1.35, "mean_absolute_difference_as_percent_of_the_mean_size": 17.9, "mean_absolute_difference_in_changes_between_members_as_percent_of_their_mean_size": 44.6}, "LDA against r²SCAN+rVV10": {"on_each_member's_sign": {"agree": 6, "disagree": 0}, "on_each_pair's_order": {"agree": 13, "disagree": 1, "too_close_to_tell": 1}, "mean_difference": 1.55, "mean_absolute_difference_as_percent_of_the_mean_size": 20.6, "mean_absolute_difference_in_changes_between_members_as_percent_of_their_mean_size": 61.3}, "HSE06 against r²SCAN+rVV10": {"on_each_member's_sign": {"agree": 6, "disagree": 0}, "on_each_pair's_order": {"agree": 13, "disagree": 1, "too_close_to_tell": 1}, "mean_difference": 0.0617, "mean_absolute_difference_as_percent_of_the_mean_size": 1.6, "mean_absolute_difference_in_changes_between_members_as_percent_of_their_mean_size": 12.6}}}, {"quantity": "the wurtzite phase's thickness coupling kt², in %", "methods_and_checks": ["DFT, for one domain at 0 K, from structures that the learned potential PET-MAD proposed. Each functional has its own relaxations. Against measurements, the coupling of stress-free cells in r²SCAN+rVV10 had errors of −4 to +94% (7 values) in AlN and its alloys."], "members": [{"member": "n = 0 (Al40Sc8N48)", "r²SCAN+rVV10": 12.6, "r²SCAN": 11.8, "PBEsol": 13.8, "LDA": 14.9, "HSE06": 12.9}, {"member": "n = 1 (Al39Sc8LaN48)", "r²SCAN+rVV10": 12.0, "r²SCAN": 11.2, "PBEsol": 13.3, "LDA": 14.4, "HSE06": 12.2}, {"member": "n = 2 (Al38Sc8La2N48)", "r²SCAN+rVV10": 10.0, "r²SCAN": 9.3, "PBEsol": 11.4, "LDA": 12.3, "HSE06": 10.4}, {"member": "n = 4 (Al36Sc8La4N48)", "r²SCAN+rVV10": 12.1, "r²SCAN": 11.5, "PBEsol": 14.1, "LDA": 14.9, "HSE06": 12.7}, {"member": "n = 6 (Al34Sc8La6N48)", "r²SCAN+rVV10": 12.3, "r²SCAN": 11.6, "PBEsol": 13.7, "LDA": 14.6, "HSE06": 12.5}, {"member": "n = 8 (Al32Sc8La8N48)", "r²SCAN+rVV10": 10.6, "r²SCAN": 9.6, "PBEsol": 13.4, "LDA": 15.3, "HSE06": 10.5}], "agreement": {"margin": 0.15, "all methods": {"on_each_member's_sign": {"agree": 6, "disagree": 0}, "on_each_pair's_order": {"agree": 6, "disagree": 6, "too_close_to_tell": 3}}, "r²SCAN against r²SCAN+rVV10": {"on_each_member's_sign": {"agree": 6, "disagree": 0}, "on_each_pair's_order": {"agree": 13, "disagree": 0, "too_close_to_tell": 2}, "mean_difference": -0.767, "mean_absolute_difference_as_percent_of_the_mean_size": 6.6, "mean_absolute_difference_in_changes_between_members_as_percent_of_their_mean_size": 13.2}, "PBEsol against r²SCAN+rVV10": {"on_each_member's_sign": {"agree": 6, "disagree": 0}, "on_each_pair's_order": {"agree": 10, "disagree": 2, "too_close_to_tell": 3}, "mean_difference": 1.68, "mean_absolute_difference_as_percent_of_the_mean_size": 14.5, "mean_absolute_difference_in_changes_between_members_as_percent_of_their_mean_size": 55.5}, "LDA against r²SCAN+rVV10": {"on_each_member's_sign": {"agree": 6, "disagree": 0}, "on_each_pair's_order": {"agree": 8, "disagree": 5, "too_close_to_tell": 2}, "mean_difference": 2.8, "mean_absolute_difference_as_percent_of_the_mean_size": 24.1, "mean_absolute_difference_in_changes_between_members_as_percent_of_their_mean_size": 74.7}, "HSE06 against r²SCAN+rVV10": {"on_each_member's_sign": {"agree": 6, "disagree": 0}, "on_each_pair's_order": {"agree": 12, "disagree": 1, "too_close_to_tell": 2}, "mean_difference": 0.267, "mean_absolute_difference_as_percent_of_the_mean_size": 2.6, "mean_absolute_difference_in_changes_between_members_as_percent_of_their_mean_size": 23.1}}}, {"quantity": "the wurtzite phase's C33, in GPa", "methods_and_checks": ["DFT, for one domain at 0 K, from structures that the learned potential PET-MAD proposed. Each functional has its own relaxations. Against measurements, the stiffness of stress-free cells in r²SCAN+rVV10 had errors of −16 to +14% (19 values) in AlN and its alloys."], "members": [{"member": "n = 0 (Al40Sc8N48)", "r²SCAN+rVV10": 285.0, "r²SCAN": 287.0, "PBEsol": 260.0, "LDA": 269.0, "HSE06": 283.0}, {"member": "n = 1 (Al39Sc8LaN48)", "r²SCAN+rVV10": 280.0, "r²SCAN": 281.0, "PBEsol": 255.0, "LDA": 263.0, "HSE06": 278.0}, {"member": "n = 2 (Al38Sc8La2N48)", "r²SCAN+rVV10": 282.0, "r²SCAN": 283.0, "PBEsol": 256.0, "LDA": 266.0, "HSE06": 279.0}, {"member": "n = 4 (Al36Sc8La4N48)", "r²SCAN+rVV10": 257.0, "r²SCAN": 257.0, "PBEsol": 232.0, "LDA": 242.0, "HSE06": 253.0}, {"member": "n = 6 (Al34Sc8La6N48)", "r²SCAN+rVV10": 236.0, "r²SCAN": 236.0, "PBEsol": 216.0, "LDA": 224.0, "HSE06": 235.0}, {"member": "n = 8 (Al32Sc8La8N48)", "r²SCAN+rVV10": 233.0, "r²SCAN": 235.0, "PBEsol": 208.0, "LDA": 212.0, "HSE06": 234.0}], "agreement": {"margin": 1.5, "all methods": {"on_each_member's_sign": {"agree": 6, "disagree": 0}, "on_each_pair's_order": {"agree": 13, "disagree": 0, "too_close_to_tell": 2}}, "r²SCAN against r²SCAN+rVV10": {"on_each_member's_sign": {"agree": 6, "disagree": 0}, "on_each_pair's_order": {"agree": 14, "disagree": 0, "too_close_to_tell": 1}, "mean_difference": 1.0, "mean_absolute_difference_as_percent_of_the_mean_size": 0.4, "mean_absolute_difference_in_changes_between_members_as_percent_of_their_mean_size": 3.8}, "PBEsol against r²SCAN+rVV10": {"on_each_member's_sign": {"agree": 6, "disagree": 0}, "on_each_pair's_order": {"agree": 14, "disagree": 0, "too_close_to_tell": 1}, "mean_difference": -24.3, "mean_absolute_difference_as_percent_of_the_mean_size": 9.3, "mean_absolute_difference_in_changes_between_members_as_percent_of_their_mean_size": 7.1}, "LDA against r²SCAN+rVV10": {"on_each_member's_sign": {"agree": 6, "disagree": 0}, "on_each_pair's_order": {"agree": 15, "disagree": 0}, "mean_difference": -16.2, "mean_absolute_difference_as_percent_of_the_mean_size": 6.2, "mean_absolute_difference_in_changes_between_members_as_percent_of_their_mean_size": 12.1}, "HSE06 against r²SCAN+rVV10": {"on_each_member's_sign": {"agree": 6, "disagree": 0}, "on_each_pair's_order": {"agree": 13, "disagree": 0, "too_close_to_tell": 2}, "mean_difference": -1.83, "mean_absolute_difference_as_percent_of_the_mean_size": 0.8, "mean_absolute_difference_in_changes_between_members_as_percent_of_their_mean_size": 7.4}}}]}